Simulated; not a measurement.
{"formula": "SrLa2MgRu", "space_group": "P4/mmm", "property": "electric field gradients and quadrupole couplings", "method": {"name": "r²SCAN", "program": "dft", "known_error": "In our tests on 74 crystals, 83 quadrupole couplings of various elements lay typically 10% from the measured ones, and within 25% four times in five, though small ones can be far off."}, "notes": ["The gradients are for atoms at rest. Vzz is the tensor's principal value of largest size. A coupling is the size of eQVzz/h, for the isotope's tabulated quadrupole moment Q (Stone, IAEA, INDC(NDS)-0833, 2021)."], "caution": "Some of these results are doubtful; see the notes after them.", "structure": {"cell": {"a": 5.436, "c": 5.626}, "sites": [["Sr", "1a", 0, 0, 0], ["La", "2e", 0, 0.5, 0.5], ["Mg", "1c", 0.5, 0.5, 0], ["Ru", "1d", 0.5, 0.5, 0.5]], "relaxed_in": "r²SCAN", "starting_structure": "a calculated one from the Alexandria database"}, "values": {"sites": {"Sr": {"Vzz_1e21_V_per_m2": null}, "La": {"Vzz_1e21_V_per_m2": 6.46, "asymmetry": 0.78, "Vzz_axis": "at right angles to c (towards a neighbouring Ru)", "isotope": "139La", "quadrupole_coupling_size_MHz": 32.2, "highest_NQR_line_MHz": 6.45}, "Mg": {"Vzz_1e21_V_per_m2": -3.28, "asymmetry": 0.0, "isotope": "25Mg", "quadrupole_coupling_size_MHz": 15.8, "highest_NQR_line_MHz": 4.74}, "Ru": {"Vzz_1e21_V_per_m2": -16.8, "asymmetry": 0.0, "isotope": "101Ru", "quadrupole_coupling_size_MHz": 187, "highest_NQR_line_MHz": 56.2}}}, "ground_state": {"method": "r²SCAN", "program": "dft", "energy_above_hull_meV_per_atom": 78, "magnetic_order": "none"}, "notes_on_the_results": {"notes": ["In 10²¹ V/m², Vzz comes out as −0.02 (asymmetry 0.00) at Sr. That isn't given as a value, since it changes much with the k-points.", "At Mg and Ru, a coarser mesh of k-points may change the gradient by up to a quarter, or by 0.04 × 10²¹ V/m² where it is small."]}, "run_times": {"this_property": ["r²SCAN single point with electric field gradients, 2 runs (5 atoms): 17 s (1,134 k-points) and 29 s (2,420 k-points) on 4 vCPUs (AMD EPYC)."]}}